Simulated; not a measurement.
{"formula": "Cs2CeAcS4", "space_group": "P2/m", "property": "effective masses", "method": {"name": "r²SCAN+rVV10 without spin–orbit coupling or phonons, as the bare bands' conductivity masses, averaged over each edge's carriers at 300 K", "program": "The DFT code and BoltzTraP2 26.3.1"}, "notes": ["A carrier's mass is the harmonic mean over directions.", "The distance to the next band is the least at one k-point, among the states within 0.1 eV of the edge.", "A density-of-states mass is that of one band with both spins which would hold as many carriers.", "Spin–orbit coupling on its heavy atoms can change the masses markedly.", "The moments are held in their order, which a real crystal may have lost at 300 K. Another order, even of nearly the same energy, can halve or double a heavy mass.", "Values are capped at 50 mₑ. A heavier mass is only rough, and the interpolation's noise can make it far too light.", "Coordinates of k are in the reciprocal axes of the conventional cell.", "The remaining notes are on the crystal's structure and ground state.", "r²SCAN leaves the 4f electron of trivalent Ce at the Fermi level, which can make an insulator a metal. A partly filled 4f shell has several states in r²SCAN, and a calculation can end in one that is up to 0.1 eV per atom above the lowest.", "r²SCAN+rVV10 can choose the wrong magnetic order, or give one to a crystal that really has none."], "caution": "Some of these results are doubtful; see the notes after them.", "structure": {"cell": {"a": 7.548, "b": 4.357, "c": 8.426, "beta": 107.37}, "sites": [["Cs", "1a", 0, 0, 0], ["Cs", "1e", 0.5, 0.5, 0], ["Ce", "1f", 0, 0.5, 0.5], ["Ac", "1g", 0.5, 0, 0.5], ["S", "2m", 0.2208, 0, 0.6889], ["S", "2n", 0.2594, 0.5, 0.3069]], "relaxed_in": "r²SCAN+rVV10", "starting_structure": "a calculated one from the Alexandria database"}, "values": {"electron_mass_mₑ": 1.1, "electron_masses_by_direction_mₑ": {"at 16° from the normal to the ab plane": 0.99, "along b": 1.0, "at 16° from a": 1.2}, "electron_density_of_states_mass_mₑ": 1.2, "effective_density_of_conduction_states_at_300_K_per_cm3": 3.2e+19, "conduction_bottom_at": "Γ", "distance_to_the_next_conduction_band_of_its_spin_eV": 0.0, "distance_to_the_conduction_bottom_of_the_other_spin_eV": 0.05, "hole_mass_mₑ": "over 50", "hole_masses_by_direction_mₑ": {"along b": 33, "at 16° from the normal to the ab plane": "over 50", "at 16° from a": "over 50"}, "hole_density_of_states_mass_mₑ": 15, "effective_density_of_valence_states_at_300_K_per_cm3": 1.5e+21, "valence_top_at": "zone-boundary point k = (0.5, 0.5, −0.5)", "distance_to_the_next_valence_band_of_its_spin_eV": 1.89, "distance_to_the_valence_top_of_the_other_spin_eV": 1.96}, "ground_state": {"method": "r²SCAN+rVV10", "program": "dft", "energy_above_hull_meV_per_atom": 8, "magnetic_order": "ferromagnetic", "kind_of_order_is_decided_in_this_method": false}, "notes_on_the_results": {"notes": ["The conduction band comes within 0.02 eV of its bottom at the zone-boundary point k = (0.5, 0.5, −0.5) too.", "Holes, whose edge lies at the zone-boundary point k = (0.5, 0.5, −0.5): 32.6 mₑ along b, 1600 at 16° from the normal to the ab plane and 2800 at 16° from a, with a harmonic mean of 95. Their density-of-states mass, that of one band with both spins which would hold as many carriers as all their valleys do, is 15.2 mₑ. At the edge's own wavevector, the next band of its spin lies 2.00 eV lower. Among the states within 0.1 eV of the edge, that vertical distance falls to about 1.89 eV. The other spin's edge lies about 1.96 eV lower.", "The gap of these bands, 0.85 eV, is well under HSE06's, 3.06, so their edges may be other states than the real ones, or have other shapes.", "The conduction band may be cerium's 4f, which r²SCAN misplaces.", "The remaining notes are on the crystal's structure and ground state.", "The magnetic order is undecided, since the lowest states are too close to rank with confidence.", "The gap depends on the order: in r²SCAN+rVV10 and on the same k-points, another state, with opposed spins and no net moment, has a gap that is 0.06 eV wider.", "Beside the open 4f shell of trivalent Ce, the gap in r²SCAN+rVV10 usually opens at the 4f levels, and one of this size was typically a third of HSE06's in our tests."], "on_the_method": {"known_error": "We have no test on magnets or on bands as narrow as its holes', whose masses depend strongly on the functional, and whose real carriers often hop as small polarons."}}, "run_times": {"this_property": ["r²SCAN+rVV10 single point with band energies, 6 runs (8 atoms, 160 k-points, spin-polarised): from 72 s (bands at 320 k-points) to 2.0 min (bands at 255 k-points) on 16 vCPUs (Intel Xeon), summing to 9.3 min.", "BoltzTraP2, band interpolation and Boltzmann transport (8 atoms, 8 bands, 556 irreducible k-points): 24 s on 4 vCPUs (Intel Xeon).", "Together these used 2.5 vCPU-hours."]}}